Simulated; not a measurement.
{"formula": "Cs4AgBr2Cl", "space_group": "P2/m", "property": "relaxed structure and formation energy", "method": {"name": "r²SCAN+rVV10", "program": "dft"}, "notes": ["A learned potential took the relaxation's first steps, and DFT finished it. No distortion of lower symmetry was looked for, except any that an order of spins or orbitals brings, so the crystal may be unstable against one.", "The hull is built from a list of measured and predicted phases of these elements, in the same method. Most of those were relaxed by a learned potential and then loosely by DFT, which in a few left the potential's cell as it was.", "In our tests the cohesive energies of 22 transition metals missed by 0.4 eV per atom on average, and a compound carries its elements' errors in proportion.", "A label such as Cs1 counts that element's sites, in the structure's order.", "The formation energy is relative to bcc Cs, fcc Ag, solid Br₂ and Cl₂ molecules.", "Our list of phases has no other structure of this formula, so none was compared.", "r²SCAN+rVV10 puts Cu's and Ag's filled d levels too high, so such a compound's gap is typically 1 to 2 eV too narrow, and can close."], "structure": {"cell": {"a": 8.823, "b": 5.07, "c": 8.828, "beta": 109.22}, "sites": [["Cs", "2m", 0.244, 0, 0.7396], ["Cs", "2n", 0.2513, 0.5, 0.2602], ["Ag", "1a", 0, 0, 0], ["Br", "1e", 0.5, 0.5, 0], ["Br", "1g", 0.5, 0, 0.5], ["Cl", "1f", 0, 0.5, 0.5]], "relaxed_in": "r²SCAN+rVV10", "before_relaxation": {"source": "a calculated one from the Alexandria database", "space_group": "P2/m", "cell": {"a": 9.04, "b": 5.198, "c": 9.072, "beta": 109.2}, "sites": [["Cs", "2m", 0.2455, 0, 0.74], ["Cs", "2n", 0.2532, 0.5, 0.2615], ["Ag", "1a", 0, 0, 0], ["Br", "1e", 0.5, 0.5, 0], ["Br", "1g", 0.5, 0, 0.5], ["Cl", "1f", 0, 0.5, 0.5]]}}, "values": {"formation_energy_eV_per_atom": -1.514, "energy_above_hull_meV_per_atom": 101, "cohesive_energy_eV_per_atom": 2.83, "band_gap_eV": 2.33, "gap_is_direct": false, "least_direct_gap_eV": 2.43, "density_g_per_cm3": 3.72, "volume_Å3_per_atom": 46.61, "magnetic_order": "none", "dimensions_of_bonding": 3, "is_polar": false, "nearest_neighbours_Å": {"Cs–Cl": 3.53, "Cs–Br": 3.56, "Cs–Ag": 3.63}, "neighbours": {"Cs1": "2 Cl at 3.54 Å, 3 Br (1 at 3.57 and 2 at 3.66 Å) and 1 Ag at 3.63 Å", "Cs2": "1 Cl at 3.53 Å, 3 Br (2 at 3.56 and 1 at 3.66 Å) and 2 Ag at 3.64 Å [CsClBr₃, with angles of 90, 91, 92 and 178°]", "Ag": "6 Cs (2 at 3.63 and 4 at 3.64 Å) [octahedron]", "Br1": "6 Cs at 3.66 Å", "Br2": "6 Cs (4 at 3.56 and 2 at 3.57 Å)", "Cl": "6 Cs (2 at 3.53 and 4 at 3.54 Å)"}, "lowest_mixture_of_other_formulas": [{"formula": "CsBr", "space_group": "Pm-3m", "share_of_atoms": 0.5, "formation_energy_eV_per_atom": -2.06, "structure_is_from": "the Materials Project"}, {"formula": "CsCl", "space_group": "Pm-3m", "share_of_atoms": 0.25, "formation_energy_eV_per_atom": -2.341, "structure_is_from": "the Materials Project"}, {"formula": "Ag", "share_of_atoms": 0.125}, {"formula": "Cs", "share_of_atoms": 0.125}], "energy_above_that_mixture_meV_per_atom": 101}, "notes_on_the_results": {"notes": ["No moments survive from a start with parallel spins.", "The band gap is indirect, from the zone-boundary point k = (0, 0.5, 0.5) to the zone-boundary point k = (0.5, 0, 0). The least direct gap lies at the zone-boundary point k = (0, 0.5, 0.5). Here k is in the reciprocal axes of the conventional cell."], "on_the_method": {"known_error": "On compounds with a large volume per atom in our tests, it missed measured formation enthalpies by 0.06 eV per atom and volumes by 1.7% on average. Its competing phases and elements may have used any of our builds. Put on one zero, their energies agreed within 0.13 meV per atom in nine of ten, but about one magnetic run in fifty ended in another state."}}, "run_times": {"relaxation_and_ground_state": ["The learned potential PET-MAD, first guess at the structure, which DFT may not use (8 atoms): 14 s on 4 vCPUs (AMD EPYC).", "r²SCAN+rVV10 single point (8 atoms, 32 k-points, spin-polarised): 24 s on 4 vCPUs (Intel Xeon).", "r²SCAN+rVV10 relaxation, 2 runs (8 atoms): 10 s (120 k-points, 2 steps) and 11 s (32 k-points, 6 steps) on 16 vCPUs (Intel Xeon).", "r²SCAN+rVV10 single point with band energies (8 atoms, 32 k-points, bands at 47 k-points): 5 s on 16 vCPUs (AMD EPYC).", "r²SCAN+rVV10 single point with band energies (8 atoms, 32 k-points, bands at 22 k-points): 27 s on 4 vCPUs (Intel Xeon).", "Together these used 11 vCPU-minutes."]}}